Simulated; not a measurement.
{"formula": "Y2CoRhB2N2", "space_group": "P-4m2", "property": "relaxed structure and formation energy", "method": {"name": "r²SCAN", "program": "dft", "known_error": "On magnetic metals in our tests, it missed measured formation enthalpies by 0.08 eV per atom and volumes by 2% on average. Its competing phases and elements may have used any of our builds. Put on one zero, their energies agreed within 0.13 meV per atom in nine of ten, but about one magnetic run in fifty ended in another state."}, "notes": ["A learned potential took the relaxation's first steps, and DFT finished it. No distortion of lower symmetry was looked for, except any that an order of spins or orbitals brings, so the crystal may be unstable against one.", "The hull is built from a list of measured and predicted phases of these elements, in the same method. Most of those were relaxed by a learned potential and then loosely by DFT, which in a few left the potential's cell as it was.", "In our tests the cohesive energies of 22 transition metals missed by 0.4 eV per atom on average, and a compound carries its elements' errors in proportion.", "The states at the Fermi level are averaged over about 0.1 eV.", "Our list of phases has no other structure of this formula, so none was compared."], "caution": "Some of these results are doubtful; see the notes after them.", "structure": {"cell": {"a": 3.559, "c": 7.515}, "sites": [["Y", "2g", 0, 0.5, 0.3355], ["Co", "1a", 0, 0, 0], ["Rh", "1b", 0.5, 0.5, 0], ["B", "2g", 0, 0.5, 0.8452], ["N", "2g", 0, 0.5, 0.6453]], "relaxed_in": "r²SCAN", "before_relaxation": {"source": "a calculated one from the Open Quantum Materials Database", "space_group": "P-4m2", "cell": {"a": 3.579, "c": 7.521}, "sites": [["Y", "2g", 0, 0.5, 0.3359], ["Co", "1a", 0, 0, 0], ["Rh", "1b", 0.5, 0.5, 0], ["B", "2g", 0, 0.5, 0.8442], ["N", "2g", 0, 0.5, 0.6454]]}}, "values": {"formation_energy_eV_per_atom": -1.221, "energy_above_hull_meV_per_atom": 1, "cohesive_energy_eV_per_atom": 6.27, "band_gap_eV": 0.0, "states_at_fermi_level_per_eV_per_atom": 0.2, "unenhanced_sommerfeld_coefficient_mJ_per_K2_per_mol_of_atoms": 0.47, "density_g_per_cm3": 6.79, "volume_Å3_per_atom": 11.9, "magnetic_order": "ferromagnetic", "kind_of_order_is_decided_in_this_method": false, "net_moment_μB_per_formula_unit": 0.16, "dimensions_of_bonding": 3, "is_polar": false, "nearest_neighbours_Å": {"B–N": 1.5, "Co–B": 2.13, "Rh–B": 2.13, "Y–N": 2.33}, "neighbours": {"Y": "5 N (1 at 2.33 and 4 at 2.52 Å), 4 B at 2.86 Å, 2 Co at 3.09 Å, 2 Rh at 3.09 Å and 8 Y (4 at 3.53 and 4 at 3.56 Å)", "Co": "4 B at 2.13 Å, 4 Rh at 2.52 Å and 4 Y at 3.09 Å [CoB₄ tetrahedron, angles 107 to 114°]", "Rh": "4 B at 2.13 Å, 4 Co at 2.52 Å and 4 Y at 3.09 Å [RhB₄ tetrahedron, angles 107 to 114°]", "B": "1 N at 1.50 Å, 2 Co at 2.13 Å and 2 Rh at 2.13 Å", "N": "1 B at 1.50 Å and 5 Y (1 at 2.33 and 4 at 2.52 Å)"}, "shortest_distances_of_other_pairs_Å": {"Co–Co": 3.56, "Rh–Rh": 3.56}, "lowest_mixture_of_other_formulas": [{"formula": "YCoBN", "space_group": "P4/nmm", "share_of_atoms": 0.5, "formation_energy_eV_per_atom": -1.149, "structure_is_from": "OQMD"}, {"formula": "YRhBN", "space_group": "P4/nmm", "share_of_atoms": 0.5, "formation_energy_eV_per_atom": -1.295, "structure_is_from": "our own calculations"}], "energy_above_that_mixture_meV_per_atom": 1}, "notes_on_the_results": {"notes": ["Through its 5 N, Y shares edges with 8 Y, and corners with 4 Y (Y–N–Y 173°). That count leaves out Co, Rh and B.", "The formation energy is relative to hcp Y (ferromagnetic in r²SCAN, unlike the real metal; the moments lower that metal by about 40 meV per Y atom), ferromagnetic fcc Co (lower in r²SCAN than its usual form), fcc Rh, α-rhombohedral B and N₂ molecules.", "The magnetic order is undecided, since the lowest states are too close to rank with confidence. DFT often gives a metal weak moments that the real one lacks, so this one's may not be real.", "Its electrons could fill whole bands, but these overlap the next by at least 0.83 eV."]}, "run_times": {"relaxation_and_ground_state": ["The learned potential PET-OMat, first guess at the structure, which DFT may not use (8 atoms): 10 s on 4 vCPUs (Intel Xeon).", "r²SCAN single point, 9 runs: from 9 s (8 atoms, 486 k-points, light settings) to 65 s (16 atoms, 256 k-points, spin-polarised, light settings) on 4 vCPUs (AMD EPYC), summing to 4.9 min.", "r²SCAN single point, 3 runs (16 atoms, spin-polarised): from 18 s (484 k-points) to 24 s (256 k-points, light settings) on 16 vCPUs (AMD EPYC), summing to 65 s.", "r²SCAN relaxation (8 atoms, 384 k-points, spin-polarised, 6 steps): 20 s on 16 vCPUs (AMD EPYC).", "r²SCAN single point with band energies (8 atoms, 968 k-points, bands at 214 k-points, spin-polarised): 19 s on 16 vCPUs (AMD EPYC).", "Together these used 48 vCPU-minutes."]}}